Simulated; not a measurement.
{"formula": "CdAs2", "space_group": "I4_122", "property": "point defect", "of": {"defect": "Si on As's site"}, "method": {"name": "HSE06 supercell at one k-point, with the atoms held where r²SCAN+rVV10 left them after a search in PBEsol, and corrected for its size", "program": "VASP 6.6.1, with our DFT code for the band gap and the permittivities, and pydefect 0.10.1 for the correction", "known_error": "Only two deep acceptors' levels were checked, which were 0.06 and 0.13 eV deeper than measured."}, "notes": ["Charges from +1 to −1 were calculated, in a supercell of 48 atoms whose images lie 11.3 Å apart. There, at one mean-value k-point, away from Γ, VASP relaxed seven defect structures with PBEsol, and then, with r²SCAN+rVV10, the best at each charge that the defect held. A relaxation stops, often at its first step in the second functional, once it is predicted to gain under 4 meV more in the first or 8 meV in the second, and that gain is counted. One that runs out of steps may have up to 50 meV left. The size correction (after Kumagai and Oba) uses a static permittivity of 17.2 to 18.6 by axis.", "Only the nearest neighbours are listed, so longer bonds may be left out."], "caution": "Some of these results are doubtful; see the notes after them.", "values": {"host_band_gap_eV": 0.93, "stable_charges": [0, -1], "further_charges_may_be_stable": true, "transition_levels": [{"charges": "0/-1", "above_valence_band_eV": null, "below_conduction_band_eV": null}]}, "structure": {"cell": {"a": 7.981, "c": 4.691}, "sites": [["Cd", "4a", 0, 0, 0], ["As", "8f", 0.4396, 0.25, 0.125]], "relaxed_in": "r²SCAN+rVV10", "starting_structure": "a calculated one from the Materials Project"}, "ground_state": {"method": "r²SCAN+rVV10", "program": "our DFT code", "energy_above_hull_meV_per_atom": 0, "magnetic_order": "none"}, "notes_on_the_results": {"notes": ["VASP then ran HSE06 on three of the defect's structures and on the perfect cell, with the atoms held. Those are the states that were stable in r²SCAN or might become so, and the hybrid hasn't tested any other charge. The valence-band top is the perfect cell's highest level, moved by r²SCAN's step from its k-point to the true top, and the gap of 0.9 eV is HSE06's by our DFT code.", "A carrier is widely spread in the hybrid. In so small a cell its exchange with itself and the size correction then make its level too deep, so that isn't settled. In our tests such acceptors came out 0.15 to 0.35 eV deeper than measured.", "A charge of +1 isn't counted, since its last carriers are probably the band's own, which only so small a cell holds near the defect.", "As the Fermi level rises through the gap, the defect's charge seems to go from +1 to 0, then −1. (+1/0) isn't settled, and came out 0.00 eV above the valence-band top and 0.93 eV below the conduction-band bottom. (0/−1) isn't settled, and came out 0.19 eV above the valence-band top and 0.75 eV below the conduction-band bottom.", "Counting from the valence-band top, the study from r²SCAN+rVV10's energies, in the same gap, has (0/−1) shallow, about 0.01 eV from the valence-band top by a hydrogen-like model.", "At a charge of −1, it has 2 As at 2.38 Å and 2 Cd at 2.56 Å, where As had 2 As at 2.44 Å and 2 Cd at 2.70 Å. At a charge of 0, with one unpaired electron and 34% of the atoms' spin on one Si, two Cd and one As, it has 2 As at 2.37 Å and 2 Cd at 2.59 Å, where As had 2 As at 2.44 Å and 2 Cd at 2.70 Å. At a charge of +1, it has 2 As at 2.36 Å and 2 Cd at 2.62 to 2.71 Å, where As had 2 As at 2.44 Å and 2 Cd at 2.70 Å.", "At a charge of +1 and 0 a carrier has a wide orbital, which in so small a cell gains up to 0.11 eV too much by exchange with itself, so it may be bound that much less.", "The remaining notes are on the crystal's structure and ground state.", "At its size, the gap in r²SCAN+rVV10 is typically 20 to 40% too narrow, by our tests, and can be under half the real one."]}, "run_times": {"this_property": ["Our DFT code, r²SCAN single point, 2 runs (6 atoms): 3 s (81 k-points) and 14 s (256 k-points) on 4 vCPUs (AMD EPYC).", "Our DFT code, r²SCAN single point with band energies, 3 runs (6 atoms): from 12 s (160 k-points, bands at 6 k-points) to 20 s (160 k-points, bands at 84 k-points) on 4 vCPUs (AMD EPYC), summing to 46 s.", "Our DFT code, HSE06 single point with band energies (6 atoms, 6×6×6 k-mesh, bands at 3 k-points): 85 s on 16 vCPUs (AMD EPYC).", "Our DFT code, r²SCAN DFPT Γ-point phonons, permittivity and Born charges with their ground state (6 atoms, 160 k-points, 1,215-point k-mesh for the density and further k-points of its own for the field's response): 59 s on 16 vCPUs (AMD EPYC).", "pydefect, finite-size charge corrections, 8 runs: 2 s each on 4 vCPUs (Intel Xeon), summing to 16 s.", "Its runs, timed or not, include those on the perfect crystal, and the semilocal search for the defect's structures."]}}